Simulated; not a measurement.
{"formula": "Rh5PtGa6", "space_group": "Immm", "property": "orbital make-up of the electronic states", "method": {"name": "r²SCAN, with Löwdin's projections of the states", "program": "our DFT code", "known_error": "In our tests on 61 crystals, our DFT code and VASP agreed within 0.05 eV on a centre and 1 point on a share nine times in ten, but another choice of orbitals often changes a share by 10 to 60% of itself, and typically moves a centre by 0.1 eV, or by 0.3 for an early metal's d and 0.7 for a metal's p."}, "notes": ["Our DFT code projects the states on free atoms' orbitals, made orthogonal by Löwdin's method, and our own script averages over energy, so counts and shares are approximate.", "A shell's centre is the mean energy of the middle 80% of its filled states, over all its element's atoms, and its marks are the means around their 10% and 90% points. Its count includes its share of the bonds, so a formally empty shell has one too.", "Energies are from the Fermi level, and states are counted down to −12 eV, or −17 for Ga 4s and Ga 4p. A shell may have gaps between its marks, so its centre is a mean and needn't be a level. Weight in a distant band can pull a mark far out, and the centre too.", "Densities of states are of both spins, and are converged to about 5%, except beside narrow peaks and in dips. Those at the Fermi level are averaged over about 0.1 eV, so beside a steep edge they take in its tail.", "The rest of the states lies in shells that aren't named, such as most elements' outer s, or in no orbital, as between the atoms. Most metals' empty p shells aren't projected on, so their neighbours' counts and shares take in part of that weight.", "These states are calculated without spin–orbit coupling, which would split Pt 5d."], "values": {"filled_shells": {"Rh 4d": {"electrons_per_atom": 8.4, "centre_eV": -3.03, "lower_mark_eV": -5.6, "upper_mark_eV": -1.4}, "Pt 5d": {"electrons_per_atom": 9.0, "centre_eV": -4.26, "lower_mark_eV": -6.6, "upper_mark_eV": -2.0}, "Ga 4s": {"electrons_per_atom": 1.0, "centre_eV": -8.18, "lower_mark_eV": -10.5, "upper_mark_eV": -4.2}, "Ga 4p": {"electrons_per_atom": 2.1, "centre_eV": -4.91, "lower_mark_eV": -9.0, "upper_mark_eV": -1.6}}, "states_at_the_fermi_level_per_eV_per_atom": 0.29, "mean_states_per_eV_per_atom_in_ranges_from_the_fermi_level": {"−1.5 to 0 eV": 0.34, "−0.3 to 0 eV": 0.28, "0 to 0.3 eV": 0.3, "0 to 1.5 eV": 0.41}, "shares_at_the_fermi_level_percent": {"Rh 4d": 53, "Ga 4p": 25, "Ga 4s": 11, "Pt 5d": 5, "the rest": 7}, "states_at_the_fermi_level_per_eV_per_atom_of_its_element": {"Rh 4d": 0.36, "Pt 5d": 0.16, "Ga 4s": 0.063, "Ga 4p": 0.14}}, "structure": {"cell": {"a": 4.128, "b": 6.466, "c": 12.37}, "sites": [["Rh", "2a", 0, 0, 0], ["Rh", "4i", 0, 0, 0.3372], ["Rh", "4j", 0.5, 0, 0.1683], ["Pt", "2d", 0.5, 0, 0.5], ["Ga", "4h", 0, 0.2586, 0.5], ["Ga", "8l", 0, 0.2456, 0.1688]], "relaxed_in": "r²SCAN", "starting_structure": "a calculated one from the Alexandria database"}, "ground_state": {"method": "r²SCAN", "program": "our DFT code", "energy_above_hull_meV_per_atom": 39, "magnetic_order": "none"}, "notes_on_the_results": {"notes": ["Within 1.5 eV of the Fermi level the density of states, per eV and atom and averaged over about 0.1 eV, is highest (0.68) at +0.75 eV. It stays above half of that from +0.33 to +1.43 eV. Within 1.5 eV of the Fermi level it is lowest (0.26) at −0.85 eV."]}, "run_times": {"this_property": ["Our DFT code, r²SCAN single point with density of states (12 atoms, 9×9×9 k-mesh, 17×17×17 k-mesh for the density of states): 75 s on 16 vCPUs (AMD EPYC)."]}}